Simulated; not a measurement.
{"formula": "AlTaO4", "space_group": "C2/m", "property": "band gap", "method": {"name": "HSE06, without phonons or spin–orbit coupling, but for the values that name the coupling", "program": "dft", "known_error": "In our tests on 35 oxides of early transition metals to which it gave over 4 eV, HSE06's gap was always wider than the measured one, mostly an edge of absorption, by 1.0 eV on average."}, "notes": ["HSE06's band edges were sought on its k-mesh, at points where the ground state's bands lie at or near their edges, and where its own levels pointed to a narrower gap. So a place that symmetry doesn't fix is usually taken from those bands, and is only rough.", "The change that spin–orbit coupling makes to the gap is from HSE06 made self-consistent with it.", "Coordinates of k are in the reciprocal axes of the conventional cell.", "The remaining notes are on the crystal's structure and ground state.", "A real form can lie above another if it is made at high pressure or temperature. DFT can also misrank two forms, as r²SCAN puts rutile above anatase, and hcp Co above bcc."], "structure": {"cell": {"a": 12.13, "b": 3.778, "c": 6.457, "beta": 107.69}, "sites": [["Al", "4i", 0.201, 0, 0.3208], ["Ta", "4i", 0.1057, 0, 0.7335], ["O", "4i", 0.0576, 0, 0.3646], ["O", "4i", 0.1414, 0, 0.0261], ["O", "4i", 0.2623, 0, 0.642], ["O", "4i", 0.3585, 0, 0.2975]], "relaxed_in": "r²SCAN", "starting_structure": "a measured one from the Crystallography Open Database"}, "values": {"band_gap_eV": 5.78, "gap_type": "indirect", "valence_top_at": "near k = (0.99, 0.41, −0.49)", "conduction_bottom_at": "zone-boundary point k = (0, 0, 0.5)", "least_direct_gap_eV": 6.11, "least_direct_gap_at": "near k = (0.83, 0, −0.17)", "band_gap_with_spin_orbit_eV": 5.78, "least_direct_gap_with_spin_orbit_eV": 6.09}, "ground_state": {"method": "r²SCAN", "program": "dft", "energy_above_hull_meV_per_atom": 7, "band_gap_eV": 4.67, "band_gap_with_spin_orbit_eV": 4.66, "magnetic_order": "none"}, "notes_on_the_results": {"notes": ["The remaining notes are on the crystal's structure and ground state.", "The crystal lies 7 meV per atom above another structure of this formula, a measured one (COD 9004254) in space group Pbcn."]}, "run_times": {"this_property": ["HSE06 single point with band energies, 2 runs (12 atoms, 36 k-points): 17 s (bands at 3 k-points) and 35 s (bands at 7 k-points) on 16 vCPUs (AMD EPYC).", "HSE06+SOC single point with band energies (12 atoms, 36 k-points, bands at 3 k-points): 1.8 min on 16 vCPUs (AMD EPYC).", "Together these used 42 vCPU-minutes."]}}